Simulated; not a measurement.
{"defect": "interstitial H", "place": "0.4 Å into the amorphous SiO₂ from interface 2, strained Si₀.₅Ge₀.₅(001) under SiO₂", "stack": "SiO₂ on strained Si₀.₅Ge₀.₅(001)", "series": ["interstitial H in a stack of SiO₂ on strained Si₀.₅Ge₀.₅(001), by its depth at interface 2, strained Si₀.₅Ge₀.₅(001) under SiO₂"], "model": "The clean cell has 208 atoms and is 10.9 × 10.9 Å in the plane. It repeats 18 Å of Si₀.₅Ge₀.₅ and 12 Å of amorphous SiO₂, with no vacuum. In the plane the Si₀.₅Ge₀.₅ has r²SCAN's lattice constant of Si (a = 5.444 Å). The alloy is ordered, but its atoms that bond to the film's anions are all Si, and so are those that bear H. Its band edges are those of a 16-atom cell, which in r²SCAN lay within 0.06 eV (about 10% of the gap) of the mean of six random 64-atom ones. The film is one small, fully bonded network of about 2.2 g/cm³, which stands in for the glass. The channel's atoms with one, two and three bonds to O number 2, 5 and 2 at interface 1, and 2, 5 and 0 at interface 2. The cell has the bonds of a model of SiO₂ on Si(001). That is one of 48 networks that were annealed by switching bonds under a model of springs, with six H atoms on chosen sorts of site. The learned potential PET-MAD relaxed the lowest, and r²SCAN chose among eight for a low energy, a clean gap, a small field in the channel and a usual density. The cell was aged until 47 anneals and pushes with PET-MAD proposed nothing that r²SCAN put 0.01 eV lower. r²SCAN then relaxed its atoms and its period. A real interface has many local structures, and this is only one. The disorder of so small a cell leaves a built-in field of about 0.5 V/nm in the film, in HSE06, which shifts its levels with depth.", "method": "Plane-wave PAW DFT in our DFT code, with waves that fade out about a cutoff of 510 eV and end at 561, the one k-point (¼, ¼, ¼) and 0.01 eV of Gaussian smearing. The meta-GGA r²SCAN and the screened hybrid HSE06 each relaxed all the atoms, at a fixed lattice. The learned potential PET-MAD, which knows no charge, relaxed 70 starts near this site and proposed 21 forms. Rough neutral single points, and then the relaxed states' orbitals, suggested which charges could be stable with the Fermi level between about -1.6 and 2.5 eV on HSE06's scale below. No charge past ±4 was tried, nor past ±2 in a cell that differs from the clean one only by an O atom or an added H. r²SCAN relaxed the likeliest forms, and some that were built by rule, with the charge +1, 0 or −1. In each charge that it held, it also relaxed any new form among the lowest two that another learned potential found from those forms and 32 or more distortions. That search had two rounds, whose starts and forms are counted together, repeats included. The second had more and other distortions, and handed up to twice as many forms to r²SCAN. HSE06 relaxed the lowest of them and further starts, with the charge +1, 0 or −1. Each charge's lowest state was then solved again, in every functional, with a free spin and a search for lower electronic states. A charge counts only if it stays at the defect. Its periodic images are removed by this study's own solution of Komsa and Pasquarello's model, with a Gaussian charge and a fitted dipole between layers of calculated permittivity, lined up at the far atoms. As a check, HSE06 relaxed each state again in a cell of twice the area, without that search. A layer's band edges are calculated apart, in the same functional on a k-mesh, and lined up by the potential at its inner atoms. They are the bulk material's, and lack a thin layer's confinement, though a monolayer's are those of the lone sheet. A crystal's have r²SCAN's shift from spin–orbit coupling, which nothing else has, and a glass's lie in the tails of its bands. No energy has vibrations or temperature.", "known_errors": "Against 10 measured levels of dangling bonds at Si and SiC under SiO₂, HSE06 was 0.58 eV off on average (28% of the gap). That failed our check, as it did no better between like cases than predicting no change. On Si its +1/0 levels were on average 0.31 eV too low (28%), and its 0/−1 levels 0.13 eV too high (12%). On SiC those of a C adatom over a second-layer C, which may not be the measured centre, were 2.01 eV too high (62%). Against 46 measured levels of main-group defects in bulk crystals, placed in the middle of such stacks' channels, HSE06 gave a value for 43, and was 0.13 eV off on average (7% of the gap). That missed our marks, but beat predicting no change between like cases. Against 24 measured levels of transition metals placed likewise, HSE06 was 0.18 eV off on average (13% of the gap). That passed our check. Against 9 measured levels in insulators, which are less surely assigned, HSE06 gave a value for 7, and was 0.54 eV off on average (8% of the insulator's calculated gap), mostly too low. That missed our marks, but beat predicting no change between like cases. Against 36 measured valence offsets at insulators, HSE06 was 0.73 eV off on average (36% of their size), mostly too low. That missed our marks, but beat predicting no change between like cases. HSE06's isotropic hyperfine couplings were a median of 22% from 9 measured ones. That missed our marks, but beat predicting no change between like cases. This stack's HSE06 barrier for electrons from Si₀.₅Ge₀.₅ into amorphous SiO₂, as a mean over its interfaces, is 0.70 eV (23%) under one laboratory's measurement. A 4×4 k-mesh moved r²SCAN's formation energies of seven defects by up to 0.03 eV (about 1%) in a stack on Si that is 12 Å wide, and a Si vacancy's by 0.18 eV (about 5%) in one of 11 Å. The search for forms had one round unless the method says two, and it can miss a lower one, above all in a glass. After one round, a harder search put some charge over 0.1 eV lower in r²SCAN in 18 of 70 random defects, by 0.55 eV on average (19% of those formation energies) and up to 1.3. After two, a third round did so in 8 of 50 others, by 0.47 eV on average (23% of those formation energies) and up to 1.0. A state with fewer than two unpaired electrons had our DFT code's light search for lower electronic states, and its standard one lowered none of 180 such states. In 139 defects, VASP's r²SCAN levels on the same structures differed by 0.02 eV on average (0.8% of the first layer's HSE06 gap).", "notes": ["In HSE06 these atoms have left their sites in the clean stack, by up to 1.8 Å: in charge +1, O185. The energies and levels of such a charge include that rearrangement.", "In HSE06's charge 0 the defect's rebonding has left Ge15 short of a bond, about 4 Å away and 2.0 Å into the Si₀.₅Ge₀.₅ from interface 2, strained Si₀.₅Ge₀.₅(001) under SiO₂. In charge 0 an unpaired electron is centred there. A carrier on such an atom counts as staying at the defect, but the place given and the model of the images don't follow it there. ", "The defect may have further levels in its own layer's wider gap, since a charge whose orbital lies in the bands of Si₀.₅Ge₀.₅ can't be kept on it here.", "In charge +1 it lies 1.9 Å into the amorphous SiO₂ from interface 2, strained Si₀.₅Ge₀.₅(001) under SiO₂."], "conventions": "Edges, levels and orbitals count from each functional's own valence edge of Si₀.₅Ge₀.₅, where that layer comes nearest to the defect. A formation energy has the Fermi level there, and exchanges atoms with H₂ molecules. Atoms keep their numbers in the clean stack. The near atoms' places count from the defect's centre, with z across the layers. Each is at its periodic image nearest that, so a bond may cross the cell's edge. An IAO charge is an atom's charge in our DFT code's intrinsic atomic orbitals. A distortion includes any shift of whole layers against each other, which so small a cell can exaggerate.", "band_edges_eV": {"HSE06": {"Si₀.₅Ge₀.₅": {"valence": 0.0, "conduction": 0.74}, "amorphous SiO₂": {"valence": -4.65, "conduction": 2.82}}, "HISS": {"Si₀.₅Ge₀.₅": {"valence": 0.0, "conduction": 0.98}, "amorphous SiO₂": {"valence": -5.18, "conduction": 3.36}}, "TASK": {"Si₀.₅Ge₀.₅": {"valence": 0.0, "conduction": 0.72}, "amorphous SiO₂": {"valence": -4.4, "conduction": 4.09}}, "r²SCAN": {"Si₀.₅Ge₀.₅": {"valence": 0.0, "conduction": 0.42}, "amorphous SiO₂": {"valence": -4.02, "conduction": 2.34}}, "G₀W₀ from HSE06, in the bulk crystal, on HSE06's scale, with no like correction to the defect's levels": {"known_error": "G₀W₀'s edges aren't shown to be better than the hybrids'. It has no vertex terms or vibrations, its gap of Si is 1.41 eV, or 26% over the 1.12 measured at room temperature, and a start from r²SCAN made seven crystals' gaps 6 to 15% narrower.", "Si₀.₅Ge₀.₅": {"valence": -0.55, "conduction": 0.43}}}, "lowest held charges as the Fermi level rises through the gap of Si₀.₅Ge₀.₅": {"HSE06": ["+1", "0", "−1"], "HISS": ["+1", "0", "−1"], "TASK": ["+1", "0", "−1"], "r²SCAN": ["0", "−1"]}, "charge_transition_levels": [{"charges": "+1/0", "eV": {"HSE06": 0.29, "HISS": 0.45, "TASK": 0.01, "r²SCAN": -0.04}, "against Si₀.₅Ge₀.₅": {"in the gap": ["HSE06", "HISS", "TASK"], "under the valence edge": ["r²SCAN"]}, "in_HSE06": {"both_charges_can_be_the_lowest": true, "mass_weighted_distortion_angstrom_root_u": 12.2, "note": "The two charges differ in their bonds, so the distortion and any relaxation energy include that rebonding, which may have a barrier.", "from the edges of Si₀.₅Ge₀.₅, eV": {"over_valence": 0.29, "under_conduction": 0.45}, "from the edges of amorphous SiO₂, eV": {"over_valence": 4.94, "under_conduction": 2.53}, "at the fixed atoms of charge 0": {"vertical_level_eV": -0.13, "relaxation_energy_eV": 0.42}, "eV in a cell of twice the area": 0.39}}, {"charges": "0/−1", "eV": {"HSE06": 0.41, "HISS": 0.62, "TASK": 0.28, "r²SCAN": 0.24}, "against Si₀.₅Ge₀.₅": {"in the gap": ["HSE06", "HISS", "TASK", "r²SCAN"]}, "in_HSE06": {"both_charges_can_be_the_lowest": true, "mass_weighted_distortion_angstrom_root_u": 2.9, "note": "The two charges differ in their bonds, so the distortion and any relaxation energy include that rebonding, which may have a barrier.", "from the edges of Si₀.₅Ge₀.₅, eV": {"over_valence": 0.41, "under_conduction": 0.33}, "from the edges of amorphous SiO₂, eV": {"over_valence": 5.06, "under_conduction": 2.41}, "at the fixed atoms of charge 0": {"vertical_level_eV": 0.65, "relaxation_energy_eV": 0.24}, "eV in a cell of twice the area": 0.31}}], "U = E(q+1) + E(q−1) − 2E(q), in eV, by q": {"0": {"HSE06": 0.12, "HISS": 0.17, "TASK": 0.28, "r²SCAN": 0.28}}, "charge_states": [{"charge": "+1", "formation_energy_eV": {"HSE06": 1.05, "HISS": 0.93, "r²SCAN": 1.23}, "in_HSE06": {"net_spin_moment_mu_B": 0, "atoms": [{"atom": "H209", "bonds_angstrom": {"Si129": 1.459}, "iao_charge": -0.13}, {"atom": "Si7", "bonds_angstrom": {"H110": 1.464, "O185": 1.679, "Si16": 2.389, "Ge15": 2.397}, "bond_angles_degrees": [101.0, 105.2, 110.9, 111.3, 111.6, 117.1], "iao_charge": 0.71, "iao_charge_in_the_clean_stack": 0.12}, {"atom": "Si8", "bonds_angstrom": {"O185": 1.635, "O154": 1.838, "Si14": 2.3, "Ge11": 2.332}, "bond_angles_degrees": [103.9, 104.8, 105.6, 106.5, 114.6, 121.9], "iao_charge": 0.98, "iao_charge_in_the_clean_stack": 0.6}, {"atom": "Si129", "bonds_angstrom": {"H209": 1.459, "O199": 1.603, "O189": 1.612, "O154": 1.742}, "bond_angles_degrees": [103.5, 106.3, 106.5, 111.6, 111.7, 116.2], "iao_charge": 1.54, "iao_charge_in_the_clean_stack": 1.83}, {"atom": "O185", "bonds_angstrom": {"Si8": 1.635, "Si7": 1.679}, "bond_angles_degrees": [142.8], "iao_charge": -0.88, "iao_charge_in_the_clean_stack": -0.89}], "new_bonds_angstrom": {"Si7–O185": 1.68, "Si8–O154": 1.84, "Si129–H209": 1.46}, "broken_bonds_angstrom": {"Si7–Si8": 3.14, "Si129–O185": 3.43}, "largest_move_of_a_host_atom_angstrom": {"within 5 Å": 1.8, "beyond": 0.26}, "included_correction_for_periodic_images_eV": 0.04, "near_atoms_angstrom": {"O185": [-0.37, 1.72, 0.75], "Si7": [-1.56, 0.56, 1.04], "H110": [-1.98, 0.25, -0.33], "O146": [0.56, -0.8, -1.86], "Si139": [1.87, -1.33, -1.06], "O160": [2.67, -0.16, -0.27], "Si16": [-0.71, -1.24, 2.35], "O156": [1.34, -2.45, -0.03], "O186": [-2.02, -1.57, -1.8], "Si116": [-0.63, -1.64, -2.62], "Si8": [0.61, 2.78, 1.5], "Si6": [0.42, -2.97, 1.2], "H209": [0.13, 2.98, -1.5], "Ge11": [2.18, 1.43, 2.57], "Si3": [3.58, 0.31, 1.01], "Ge24": [0.66, 0.03, 3.84], "Si128": [-3.59, -1.46, -1.51], "O154": [1.58, 3.86, 0.36], "Si129": [1.29, 3.85, -1.36], "Ge15": [-3.36, 1.48, 2.33], "O199": [2.6, 3.22, -2.04], "Si14": [-0.74, 4.23, 2.66], "O189": [0.95, 5.38, -1.76]}}, "change of HSE06's formation energy in a cell of twice the area, eV": -0.02, "higher_forms_without_the_electronic_search": {"HSE06": [{"eV_higher": 0.14, "net_spin_moment_mu_B": 0, "new_bonds_angstrom": {"Si7–H209": 1.48, "Ge15–H110": 1.74}, "broken_bonds_angstrom": {"Si7–Ge15": 3.01}}], "r²SCAN": [{"eV_higher": 0.09, "net_spin_moment_mu_B": 0, "new_bonds_angstrom": {"Si7–H209": 1.5}, "broken_bonds_angstrom": {"Si7–Ge15": 2.86}}, {"eV_higher": 0.38, "net_spin_moment_mu_B": 0, "new_bonds_angstrom": {"O160–H209": 1.0}}, {"eV_higher": 0.65, "net_spin_moment_mu_B": 0, "new_bonds_angstrom": {"O199–H209": 0.99}}, {"eV_higher": 1.28, "net_spin_moment_mu_B": 0, "new_bonds_angstrom": {"Si7–O185": 1.85, "Si8–Si129": 2.43, "O185–H209": 0.97}, "broken_bonds_angstrom": {"Si7–Si8": 3.44, "Si129–O185": 3.47}}]}}, {"charge": "0", "formation_energy_eV": {"HSE06": 1.34, "HISS": 1.38, "r²SCAN": 1.19}, "in_HSE06": {"net_spin_moment_mu_B": 1, "atoms": [{"atom": "H209", "bonds_angstrom": {"Si7": 1.499}, "iao_charge": -0.12}, {"atom": "Ge15", "bonds_angstrom": {"Si23": 2.379, "Si4": 2.404, "Ge20": 2.423}, "bond_angles_degrees": [100.8, 108.2, 118.0], "iao_charge": -0.17, "iao_charge_in_the_clean_stack": -0.16}, {"atom": "Si7", "bonds_angstrom": {"H110": 1.48, "H209": 1.499, "Si8": 2.358, "Si16": 2.38}, "bond_angles_degrees": [88.1, 91.1, 102.0, 113.1, 116.2, 129.2], "iao_charge": 0.18, "iao_charge_in_the_clean_stack": 0.12}], "new_bonds_angstrom": {"Si7–H209": 1.5}, "broken_bonds_angstrom": {"Si7–Ge15": 2.96}, "largest_move_of_a_host_atom_angstrom": {"within 5 Å": 0.53, "beyond": 0.15}, "hirshfeld_spins": {"Ge15": 0.38, "Si7": 0.07, "Si4": 0.06}, "hyperfine_couplings_MHz": [{"atom": "Ge15", "isotope": "Ge-73", "isotropic": -96.2, "principal_values": [-141.5, -74.1, -73.0]}, {"atom": "H209", "isotope": "H-1", "isotropic": 110.9, "principal_values": [109.8, 110.4, 112.4]}, {"atom": "Si16", "isotope": "Si-29", "isotropic": -21.1, "principal_values": [-33.4, -15.3, -14.4]}, {"atom": "Si7", "isotope": "Si-29", "isotropic": -26.5, "principal_values": [-29.3, -28.3, -21.8]}], "localised_orbitals": [{"eV": 0.66, "spin": "down", "filling": 0.0, "share_on_the_near_atoms": 0.65, "largest_shares": {"Ge15": 0.31, "Si4": 0.06, "Si23": 0.05, "Si7": 0.05}}], "included_correction_for_periodic_images_eV": 0.0, "near_atoms_angstrom": {"H209": [0.0, 0.0, 0.0], "Si7": [-1.1, 0.52, 0.87], "H110": [-2.21, 0.7, -0.1], "O146": [0.76, -0.89, -2.06], "Si139": [1.94, -1.35, -1.05], "O156": [1.28, -2.35, 0.03], "Si8": [0.18, 2.48, 1.18], "O160": [2.76, -0.15, -0.33], "Si16": [-0.74, -1.22, 2.45], "O186": [-1.86, -1.46, -1.75], "O185": [0.4, 2.97, -0.39], "Si116": [-0.54, -1.68, -2.65], "Si6": [0.41, -2.92, 1.27], "Ge11": [2.03, 1.53, 2.38], "Si3": [3.57, 0.37, 1.0], "Ge24": [0.7, 0.08, 3.83], "Si128": [-3.46, -1.41, -1.51], "Ge15": [-3.43, 1.48, 2.43], "Si23": [-2.12, 2.81, 3.9], "Si4": [-5.06, 2.58, 1.05], "Ge20": [-4.85, 0.05, 3.77]}}, "change of HSE06's formation energy in a cell of twice the area, eV": 0.08, "higher_forms_without_the_electronic_search": {"r²SCAN": [{"eV_higher": 0.37, "net_spin_moment_mu_B": 1, "new_bonds_angstrom": {"O185–H209": 0.96}, "broken_bonds_angstrom": {"Si8–O185": 2.96}}, {"eV_higher": 0.41, "net_spin_moment_mu_B": 1, "new_bonds_angstrom": {"O185–H209": 0.96}, "broken_bonds_angstrom": {"Si8–O185": 3.01}}, {"eV_higher": 1.13, "net_spin_moment_mu_B": 1}]}}, {"charge": "−1", "formation_energy_eV": {"HSE06": 1.75, "HISS": 2.0, "r²SCAN": 1.44}, "in_HSE06": {"net_spin_moment_mu_B": 0, "atoms": [{"atom": "H209", "bonds_angstrom": {"Si7": 1.554}, "iao_charge": -0.21}], "new_bonds_angstrom": {"Si7–H209": 1.55}, "largest_move_of_a_host_atom_angstrom": {"within 5 Å": 0.49, "beyond": 0.2}, "included_correction_for_periodic_images_eV": 0.03, "near_atoms_angstrom": {"H209": [0.21, 0.0, 0.28], "Si7": [-1.11, 0.5, 0.93], "H110": [-1.93, 0.54, -0.29], "O146": [0.72, -0.88, -2.01], "Si139": [1.93, -1.35, -1.02], "Si8": [0.16, 2.47, 1.2], "O156": [1.33, -2.42, 0.01], "O160": [2.79, -0.18, -0.32], "Si16": [-0.71, -1.26, 2.43], "O186": [-1.9, -1.51, -1.78], "O185": [0.41, 2.97, -0.36], "Si116": [-0.55, -1.68, -2.64], "Si6": [0.44, -2.95, 1.27], "Ge11": [2.03, 1.53, 2.39], "Si3": [3.59, 0.37, 1.02], "Ge24": [0.69, 0.08, 3.82], "Si128": [-3.49, -1.41, -1.5]}}, "change of HSE06's formation energy in a cell of twice the area, eV": -0.02, "higher_forms_without_the_electronic_search": {"HSE06": [{"eV_higher": 0.13, "net_spin_moment_mu_B": 0, "new_bonds_angstrom": {"Si3–H209": 1.47}, "broken_bonds_angstrom": {"Si3–Si12": 2.97}}], "r²SCAN": [{"eV_higher": 0.08, "net_spin_moment_mu_B": 0, "new_bonds_angstrom": {"Si8–H209": 1.54}}, {"eV_higher": 0.13, "net_spin_moment_mu_B": 0, "new_bonds_angstrom": {"Si3–H209": 1.47}, "broken_bonds_angstrom": {"Si3–Si12": 2.99}}, {"eV_higher": 0.2, "net_spin_moment_mu_B": 0, "new_bonds_angstrom": {"Si139–H209": 1.56}}, {"eV_higher": 0.39, "net_spin_moment_mu_B": 0, "new_bonds_angstrom": {"O185–H209": 1.0}, "broken_bonds_angstrom": {"Si8–O185": 3.11}}, {"eV_higher": 0.46, "net_spin_moment_mu_B": 0, "new_bonds_angstrom": {"Si139–H209": 1.51}}, {"eV_higher": 0.79, "net_spin_moment_mu_B": 0, "new_bonds_angstrom": {"Si112–H209": 1.49}}, {"eV_higher": 0.85, "net_spin_moment_mu_B": 0, "new_bonds_angstrom": {"Si112–H209": 1.48}}, {"eV_higher": 0.91, "net_spin_moment_mu_B": 0, "new_bonds_angstrom": {"Si129–H209": 1.57}}]}}], "agreement_of_the_functionals": {"formation_energies_of_one_sign": "3 of 3"}, "run_times": ["r²SCAN relaxation in our DFT code (208 atoms): 57 s on 16 vCPUs (AMD EPYC).", "search of the defect's forms with the learned potential PET-MAD, 2 runs (209 atoms): 275 to 467 s each on 16 vCPUs (AMD EPYC, Intel Xeon).", "r²SCAN single point with a search for lower states in our DFT code (208 atoms): 113 s on 16 vCPUs (AMD EPYC).", "r²SCAN rough single points on the proposed forms in our DFT code, 6 runs (209 atoms): 86 to 117 s each on 16 vCPUs (AMD EPYC, AMD EPYC 9755, Intel Xeon, Intel Xeon 6975P-C).", "r²SCAN relaxation in our DFT code, 29 runs (208 to 209 atoms): 10 to 31 s each on one H100.", "relaxations with a learned potential, and not DFT, 6 runs (209 atoms): 3 to 10 s each on one shared H100.", "r²SCAN single point with a search for lower states in our DFT code, 4 runs (209 atoms): 11 to 15 s each on one H100.", "HSE06 relaxation in our DFT code (208 atoms): 292 s on 16 vCPUs (AMD EPYC).", "HSE06 single point with a search for lower states in our DFT code (208 atoms): 31 s on one H200.", "HSE06 relaxation in our DFT code, 8 runs (209 to 417 atoms): 15 to 70 s each on one H100.", "HSE06 single point with a search for lower states in our DFT code, 5 runs (209 atoms): 33 to 49 s each on one H100.", "HISS single point with a search for lower states in our DFT code, 4 runs (208 to 209 atoms): 48 to 64 s each on one H100.", "TASK single point with a search for lower states in our DFT code, 3 runs (209 atoms): 12 to 15 s each on one H100.", "TASK single point with a search for lower states in our DFT code (208 atoms): 99 s on 16 vCPUs (AMD EPYC).", "HSE06 relaxation in our DFT code (416 atoms): 37 s on one H200."]}